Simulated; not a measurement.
{"molecule": "AlMe(O2CH)", "what": "The cross section and rate for the ionisation of (formato)(methyl)aluminium by electrons, with its polarisability, in the gas", "formula": "C2H4AlO2", "ligands": {"Me": "methyl", "O2CH": "formato"}, "about": "Each species is calculated as one molecule in vacuum, in its lowest form found. Molecules are chosen to fill series, and some have never been made.", "series": ["The ions of MMe(O2CH), in the gas", "The ions of AlMeX, in the gas", "The ions of AlMeₙ(O2CH), in the gas", "The ions of AlMe₂₋ₙ(O2CH)ₙ, in the gas"], "method": {"structure": "The lowest form found of the neutral, a doublet, from starts that the learned potential OrbMol-v2 proposed. It was relaxed in ωB97X-D3(BJ), in PySCF.", "cross_section": "The binary-encounter-Bethe (BEB) model of Kim and Rudd (Phys. Rev. A 50, 3954), a formula with no fitted constant, on the binding and kinetic energies of Hartree–Fock orbitals from PySCF 2.15.1. Those are in def2-TZVP. The level with the largest share (96%) of the orbital that ωB97X-D3(BJ)'s ion lacks is moved to ωB97M-V's vertical ionisation energy, as is any that lies above that, and the others keep Hartree–Fock's energies, which are often too deep. The rates depend strongly on those levels, so they're rougher than the peak. It's the total over all the ions that a collision gives, but leaves out excitation followed by autoionisation. Orbitals of like energies are listed together. Atoms beyond Ne have that basis uncontracted, and SBKJC core potentials, after Huo and Kim (Chem. Phys. Lett. 319, 576). Ionisation from those cores is left out.", "on_G₀W₀'s_levels": "The same sum, on ωB97X-D3(BJ)'s orbitals in that basis, with their binding energies from PySCF's G₀W₀ (density-fitted, by analytic continuation), and with no level moved. Each estimates a band of the photoelectron spectrum, without spin–orbit coupling, though beyond about 20 eV a real band often breaks up into satellites. Levels that DFT puts deeper than 40 eV only keep DFT's energies, and are marked so. A level's make-up is Löwdin's, in the free atoms' orbitals. Each spin has levels of its own, which only roughly stand for the ion's multiplets.", "dipole_and_polarisability": "ωB97M-V without its VV10 term, in PySCF, with all electrons in x2c-TZVPPall and diffuse functions. The polarisability is the electronic part alone, from the dipole in small static fields."}, "checks_against_measurements": ["On 13 measured peak cross sections of main-group molecules (etchants, CO2 and halides of Si, Ga, Ge and Sn), BEB on Hartree–Fock's levels is off by a mean of 1.54 Å² (20.6%), and it misses the limits that were set beforehand (20% in values, 50% in their differences, and 85% of those with the right sign). Its mean signed error is -9.8%, and its largest is 3.71 Å². Its differences between related molecules are 38% off, and 10 of the 11 that are clearly not zero have the right sign. On those 13, BEB on G₀W₀'s levels is off by 22.7%, and misses the limits too. On 7 more (alcohols, oxides of nitrogen and C2H2), which are too few to judge, the two are off by 12.5% and 20.6%, or 16.1% and 19.5% with a rough value for SiMe4.", "The rates, and the cross sections away from the peak, aren't checked.", "On 240 measured photoelectron bands up to 20 eV, of 50 small closed-shell molecules with no metal (matched in order), G₀W₀ is off by a mean of 0.24 eV (1.6%) and at most 1.0 eV, which passes the limit of 3% that was set beforehand. On 58 measured first bands of closed shells, many with heavy atoms, G₀W₀ is off by a mean of 0.15 eV (1.3%) and at most 0.5 eV, which passes the limit of 3% that was set beforehand. Radicals' aren't checked.", "On 16 measured polarisabilities (of hydrides, halides, three metallocenes and OsO4), ωB97M-V is off by a mean of 0.31 Å³ (3.6%), which passes the limit of 6% that was set beforehand, as do its trends. It had no case like this one, so this counts as unchecked."], "vertical_ionisation_energy_eV": {"ωB97M-V": 7.19, "PBE0-D3(BJ)": 7.43, "r²SCAN-D4": 7.48, "B2GP-PLYP-D3(BJ)": 7.34, "CCSD(T)": 7.36}, "Hartree–Fock_orbitals_[binding_eV,kinetic_eV,electrons]": [[7.9, 15.5, 1, "moved to the ionisation energy"], [11.3, 27.6, 1], [12.1, 29.7, 1], [13.6, 61.2, 2], [14.3, 61.6, 2], [14.5, 26.3, 2], [14.6, 30.0, 2], [15.4, 46.2, 1], [15.7, 43.4, 1], [17.9, 46.0, 2], [19.1, 60.5, 2], [20.4, 57.7, 2], [23.8, 47.1, 2], [24.9, 32.2, 2], [37.1, 77.5, 2], [40.6, 66.8, 2], [304.4, 435.9, 2], [310.7, 436.1, 2], [560.4, 794.4, 4]], "BEB_cross_section_Å²": {"8 eV": 0.179, "10 eV": 0.616, "12 eV": 1.01, "15 eV": 1.82, "20 eV": 3.8, "30 eV": 6.86, "50 eV": 9.45, "70 eV": 10.1, "100 eV": 9.89, "200 eV": 7.99, "500 eV": 4.77, "1000 eV": 2.92}, "its_peak": {"eV": 76, "Å²": 10.1}, "BEB_rate_coefficient_for_Maxwellian_electrons_m³_per_s": {"kT = 2 eV": {"value": 6.5e-16, "with_the_methods'_highest_and_lowest_ionisation_energies": [5.4e-16, 6.5e-16]}, "kT = 3 eV": {"value": 3.3e-15, "with_the_methods'_highest_and_lowest_ionisation_energies": [3e-15, 3.3e-15]}, "kT = 5 eV": {"value": 1.6e-14, "with_the_methods'_highest_and_lowest_ionisation_energies": [1.5e-14, 1.6e-14]}, "kT = 10 eV": {"value": 7.3e-14, "with_the_methods'_highest_and_lowest_ionisation_energies": [7e-14, 7.3e-14]}}, "on_G₀W₀'s_levels": {"G₀W₀_levels_[binding_eV,kinetic_eV,electrons,make-up]": [[7.6, 17.0, 1, "46% Al 3p, 31% Al 3s"], [10.9, 31.1, 1, "62% C 2p"], [11.4, 33.5, 1, "57% C 2p"], [12.5, 65.9, 4, "98% O 2p"], [13.9, 26.6, 4, "56% C 2p, 36% H 1s"], [14.3, 41.8, 2, "46% O 2p"], [16.3, 45.5, 2, "60% O 2p, 36% C 2p"], [17.2, 61.5, 2, "72% O 2p"], [18.0, 60.8, 2, "59% O 2p"], [21.3, 45.5, 1, "23% C 2p, 23% O 2p"], [21.4, 45.6, 1, "23% O 2p, 23% C 2p"], [22.0, 32.9, 2, "50% C 2s, 38% H 1s"], [31.4, 78.9, 2, "68% O 2s, 26% C 2p"], [34.7, 67.0, 2, "52% O 2s, 23% C 2s"], [281.3, 435.5, 4, "99% C 1s", "DFT's"], [523.9, 793.8, 4, "100% O 1s", "DFT's"]], "BEB_cross_section_Å²": {"8 eV": 0.0627, "10 eV": 0.43, "12 eV": 0.838, "15 eV": 1.92, "20 eV": 4.26, "30 eV": 7.71, "50 eV": 10.5, "70 eV": 11.2, "100 eV": 10.9, "200 eV": 8.8, "500 eV": 5.24, "1000 eV": 3.19}, "its_peak": {"eV": 76, "Å²": 11.2}, "BEB_rate_coefficient_for_Maxwellian_electrons_m³_per_s": {"kT = 2 eV": 5.2e-16, "kT = 3 eV": 3.1e-15, "kT = 5 eV": 1.7e-14, "kT = 10 eV": 8e-14}, "agreement": "Its first level, at 7.65 eV, is 6% above ωB97M-V's vertical ionisation energy. Its peak is 11% above that on Hartree–Fock's levels, and its rate at kT = 3 eV is 8% below theirs."}, "in_ωB97M-V": {"dipole_moment_D": 1.2, "mean_polarisability_Å³": 9.89}, "atoms_in_ωB97X-D3(BJ)_Å": "Al 0.000 0.000 0.000; C 1.411 -0.379 1.306; H 2.364 0.032 0.959; H 1.537 -1.455 1.455; H 1.183 0.063 2.280; O 0.291 1.742 -0.830; C 0.687 1.117 -1.856; O 0.698 -0.147 -1.816; H 1.005 1.655 -2.755", "run_times": ["ωB97X-D3(BJ) relaxations of a neutral species, with its vibrations, and its single points in four functionals and with spin–orbit coupling, and its ions at that structure, its Hartree–Fock orbitals and its dipole in small fields, in PySCF (9 atoms): 481 s on 4 vCPUs (AMD EPYC).", "ωB97X-D3(BJ) single points of a neutral and its cation, with the neutral's Hartree–Fock orbitals and G0W0 levels, in PySCF (9 atoms): 68 s on 4 vCPUs (Intel Xeon)."]}